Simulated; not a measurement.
{"formula": "MgRh2Cu", "space_group": "C2/m", "property": "optical response and colour of a metal", "method": {"name": "r²SCAN", "program": "dft", "known_error": "In our tests on 21 metals, its reflectance near 633 nm missed the measured one by 4 percentage points in the median, but by 19 to 28 in copper, TiN and AuAl₂, and in an earlier test by 38 in VN."}, "notes": ["The spectrum is that of independent particles, without local fields or spin–orbit coupling. The free electrons' damping isn't calculated, but taken as 0.1 eV. The transitions between bands are smeared by 0.1 eV, and their lifetimes, which would smooth peaks and dips, are left out.", "A reflectance is a flat surface's at normal incidence, and the colour is that of its mirror reflection in daylight. They and ε are means over polarisations. The film is free-standing and has that mean ε, and the sunlight is AM1.5G. The sphere is far smaller than the wavelength, and a value for a range is a mean over photon energy.", "r²SCAN puts the filled d bands of Cu too high, so any transitions from them begin too low, in a true metal by some tenths of an eV.", "The lowest plasmon is taken as the first energy at which ε₁ rises through zero with an ε₂ under 2, or under 5 if that zero is sharp. The strongest peak of energy loss can lie far higher. Over 8 eV ε₁ often grazes zero, so the plasmon can be many eV wide, and another zero could have counted. Its energy hasn't been tested against measurement."], "structure": {"cell": {"a": 8.671, "b": 2.756, "c": 4.723, "beta": 100.93}, "sites": [["Mg", "2a", 0, 0, 0], ["Rh", "4i", 0.2458, 0, 0.7379], ["Cu", "2d", 0, 0.5, 0.5]], "relaxed_in": "r²SCAN", "starting_structure": "a calculated one from the Alexandria database"}, "values": {"unscreened_plasma_energy_of_free_electrons_eV": 5.36, "least_unscreened_plasma_energy_over_polarisations_eV": 3.4, "polarisation_of_plasmon_and_onset": "in the direction in which the crystal conducts best", "lowest_plasmon_eV": 9.52, "interband_onset_eV": null, "reflectance_percent": {"450 nm": 59, "550 nm": 65, "633 nm": 66, "650 nm": 66}, "permittivity_at_633_nm": {"ε1": -9.4, "ε2": 20}, "interband_ε2": {"0.5 eV": 58, "0.75 eV": 54, "1 eV": 54, "1.25 eV": 38, "1.5 eV": 28, "2 eV": 20, "3 eV": 11, "5 eV": 5.8}, "plasmonic_quality_−ε1/ε2_at_633_nm": 0.46, "colour_CIELAB": {"L*": 84, "a*": -1, "b*": 5, "C*": 5}, "sunlight_absorbed_by_an_opaque_piece_percent": 32, "daylight_through_a_10_nm_film_percent": 22, "width_of_hyperbolic_range_eV": 0.0, "absorption_of_a_small_sphere_in_water_um2_per_um3": {"400 to 700 nm": 17, "700 to 1350 nm": 3.6}, "mean_interband_ε2_from_800_to_2500_nm": 47}, "ground_state": {"method": "r²SCAN", "program": "dft", "energy_above_hull_meV_per_atom": 91, "magnetic_order": "none"}, "notes_on_the_results": {"notes": ["The free electrons' plasma energy is 5.36 eV (6.5 along b, 5.7 along c and 3.4 perpendicular to the bc plane). The plasmon is given for light polarised in the direction in which the crystal conducts best. With the transitions between bands, the lowest plasmon lies at 9.52 eV, where that polarisation's ε₁ rises through zero and ε₂, with the free electrons' part, is 1.9.", "For light polarised in the direction in which the crystal conducts best, the ε₂ of the transitions between bands is already over 1 at 0.3 eV, the lowest energy that is looked at, so no onset is given. A clear window, in which it stays under 1 just above the plasmon, is looked for only where the plasmon lies under 5 eV.", "At 633 nm, depending on the polarisation, the reflectance runs from 60 to 69%, a contrast of 9 points.", "The absorption of a small sphere of it in water has no strong, clear peak between 0.5 and 5 eV, but rises to 85 μm² per μm³ by 5 eV. The sphere's plasmon needs ε₁ near −3.5 and a small ε₂.", "From 0.40 eV to 0.84 eV, ε₁ is negative for one polarisation and positive for another. But to count as hyperbolic it has to be larger in size than ε₂ in both, and no such range is 0.05 eV wide. Within that stretch it comes nearest at 0.53 eV, where ε is −121 + 70i along b and 19 + 82i nearly perpendicular to the bc plane."]}, "run_times": {"this_property": ["r²SCAN single point with independent-particle optics (4 atoms, 1,024 k-points, 61 bands, k·p interpolation between the k-points): 96 s on 4 vCPUs (AMD EPYC)."]}}